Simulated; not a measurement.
{"formula": "Na2TiF6", "space_group": "P321", "property": "Raman spectrum", "method": {"name": "harmonic modes at Γ, from force constants, Born charges and Raman tensors by perturbation theory in r²SCAN, with Placzek's formula for a powder's areas at 532 nm and 300 K, off resonance", "program": "The DFT code, with our own scripts for the modes, their symmetries and their areas", "known_error": "In our tests on 40 insulators, half of 110 measured Raman lines were met within 1.4%, and nine in ten within 7%; the line of largest area was the one that is measured strongest in 8 of 10 crystals (whose spectra we took from memory), and no efficiency was set against a measured one."}, "notes": ["Strongest means of largest area. Widths aren't calculated, and a narrow line may stand taller.", "Only a few kinds of bond are examined in naming a mode's motion, so it may also stretch others.", "Stability away from Γ wasn't calculated.", "The remaining notes are on the crystal's structure and ground state.", "The gap of a halide in r²SCAN is typically 25 to 35% too narrow, by our tests."], "values": {"lines_allowed_by_symmetry": 38, "strongest_line_cm-1": 599, "strongest_line_percent_of_area": 42, "strongest_line_efficiency_1e-9_per_cm_per_sr": 38, "total_efficiency_1e-9_per_cm_per_sr": 90, "lines": [{"frequency_cm-1": 57, "symmetry": "A1", "area_percent_of_strongest": "<1", "kinetic_energy_and_motion": "F 80%, Ti 20%; shifts TiF₆ groups"}, {"frequency_cm-1": 66, "symmetry": "E", "area_percent_of_strongest": 1, "kinetic_energy_and_motion": "F 75%"}, {"frequency_cm-1": 76, "symmetry": "E", "area_percent_of_strongest": "<1", "kinetic_energy_and_motion": "F 73%, Ti 15%"}, {"frequency_cm-1": 97, "symmetry": "E", "area_percent_of_strongest": "<1", "kinetic_energy_and_motion": "F 76%"}, {"frequency_cm-1": 107, "symmetry": "E", "area_percent_of_strongest": "<1", "kinetic_energy_and_motion": "F 76%, Ti 19%"}, {"frequency_cm-1": 112, "symmetry": "A1", "area_percent_of_strongest": 3, "kinetic_energy_and_motion": "F 57%, Na 40%"}, {"frequency_cm-1": 116, "symmetry": "E", "area_percent_of_strongest": "<1", "kinetic_energy_and_motion": "F 86%; turns TiF₆ groups"}, {"frequency_cm-1": 154, "symmetry": "E", "area_percent_of_strongest": 1, "kinetic_energy_and_motion": "F 57%, Na 42%"}, {"frequency_cm-1": 156, "symmetry": "A1", "area_percent_of_strongest": 3, "kinetic_energy_and_motion": "F 87%"}, {"frequency_cm-1": 163, "symmetry": "E", "area_percent_of_strongest": "<1", "kinetic_energy_and_motion": "Na 61%, F 39%"}, {"frequency_cm-1": 171, "symmetry": "E", "area_percent_of_strongest": "<1", "kinetic_energy_and_motion": "Na 62%, F 37%"}, {"frequency_cm-1": 176, "symmetry": "E", "area_percent_of_strongest": 2, "kinetic_energy_and_motion": "Na 57%, F 42%"}, {"frequency_cm-1": 187, "symmetry": "E", "area_percent_of_strongest": "<1", "kinetic_energy_and_motion": "Na 60%, F 38%"}, {"frequency_cm-1": 191, "symmetry": "A1", "area_percent_of_strongest": "<1", "kinetic_energy_and_motion": "F 61%, Na 36%"}, {"frequency_cm-1": 205, "symmetry": "E", "area_percent_of_strongest": 3, "kinetic_energy_and_motion": "F 52%, Na 44%"}, {"frequency_cm-1": 212, "symmetry": "A1", "area_percent_of_strongest": 5, "kinetic_energy_and_motion": "F 69%, Na 30%; bends TiF₆ groups"}, {"frequency_cm-1": 214, "symmetry": "E", "area_percent_of_strongest": 5, "kinetic_energy_and_motion": "Na 54%, F 45%"}, {"frequency_cm-1": 223, "symmetry": "E", "area_percent_of_strongest": "<1", "kinetic_energy_and_motion": "F 56%, Na 40%"}, {"frequency_cm-1": 242, "symmetry": "E", "area_percent_of_strongest": 6, "kinetic_energy_and_motion": "Na 54%, F 40%"}, {"frequency_cm-1": 246, "symmetry": "A1", "area_percent_of_strongest": 7, "kinetic_energy_and_motion": "Na 73%, F 27%"}, {"frequency_cm-1": 270, "symmetry": "E", "area_percent_of_strongest": 6, "kinetic_energy_and_motion": "F 85%; bends TiF₆ groups"}, {"frequency_cm-1": 275, "symmetry": "A1", "area_percent_of_strongest": "<1", "kinetic_energy_and_motion": "F 76%, Ti 23%; bends TiF₆ groups"}, {"frequency_cm-1": 276, "symmetry": "E", "area_percent_of_strongest": 10, "kinetic_energy_and_motion": "F 80%; bends TiF₆ groups"}, {"frequency_cm-1": 288, "symmetry": "E", "area_percent_of_strongest": 7, "kinetic_energy_and_motion": "F 81%; bends TiF₆ groups"}, {"frequency_cm-1": 316, "symmetry": "A1", "area_percent_of_strongest": 20, "kinetic_energy_and_motion": "F 89%; bends TiF₆ groups"}, {"frequency_cm-1": 321, "symmetry": "E", "area_percent_of_strongest": 10, "kinetic_energy_and_motion": "F 84%; bends TiF₆ groups"}, {"frequency_cm-1": 324, "symmetry": "A1", "area_percent_of_strongest": 3, "kinetic_energy_and_motion": "F 98%; bends TiF₆ groups"}, {"frequency_cm-1": 335, "symmetry": "E", "area_percent_of_strongest": 3, "kinetic_energy_and_motion": "F 87%; bends TiF₆ groups"}, {"frequency_cm-1": 359, "symmetry": "E", "area_percent_of_strongest": 5, "kinetic_energy_and_motion": "F 78%; bends TiF₆ groups"}, {"frequency_cm-1": 471, "symmetry": "E", "area_percent_of_strongest": 5, "kinetic_energy_and_motion": "F 99%; stretches Ti–F antisymmetrically"}, {"frequency_cm-1": 475, "symmetry": "E", "area_percent_of_strongest": 1, "kinetic_energy_and_motion": "F 100%; stretches Ti–F antisymmetrically"}, {"frequency_cm-1": 482, "symmetry": "E", "area_percent_of_strongest": 4, "kinetic_energy_and_motion": "F 99%; stretches Ti–F antisymmetrically"}, {"frequency_cm-1": 542, "symmetry": "A1", "area_percent_of_strongest": "<1", "kinetic_energy_and_motion": "F 57%, Ti 42%; stretches Ti–F antisymmetrically"}, {"frequency_cm-1": 554, "symmetry": "E", "area_percent_of_strongest": "<1", "kinetic_energy_and_motion": "F 56%, Ti 44%; stretches Ti–F antisymmetrically"}, {"frequency_cm-1": 599, "symmetry": "A1", "area_percent_of_strongest": 100, "kinetic_energy_and_motion": "F 100%; stretches Ti–F symmetrically"}, {"frequency_cm-1": 611, "symmetry": "A1", "area_percent_of_strongest": 23, "kinetic_energy_and_motion": "F 99%; stretches Ti–F symmetrically"}, {"frequency_cm-1": 626, "symmetry": "E", "area_percent_of_strongest": "<1", "kinetic_energy_and_motion": "F 52%, Ti 47%; stretches Ti–F antisymmetrically"}, {"frequency_cm-1": 634, "symmetry": "E", "area_percent_of_strongest": "<1", "kinetic_energy_and_motion": "F 54%, Ti 45%; stretches Ti–F antisymmetrically"}], "optical_modes_by_where_symmetry_allows_them": {"Raman": "12A1", "infrared": "14A2", "Raman and infrared": "26E"}, "mean_electronic_permittivity": 2.06}, "structure": {"cell": {"a": 9.163, "c": 5.076}, "sites": [["Na", "3e", 0.3724, 0, 0], ["Na", "3f", 0.708, 0, 0.5], ["Ti", "1a", 0, 0, 0], ["Ti", "2d", "1/3", "2/3", 0.5001], ["F", "6g", 0.0837, 0.1933, 0.7898], ["F", "6g", 0.1407, 0.5904, 0.7108], ["F", "6g", 0.2252, 0.4728, 0.2897]], "relaxed_in": "r²SCAN", "starting_structure": "a calculated one from the Materials Project"}, "ground_state": {"method": "r²SCAN", "program": "dft", "energy_above_hull_meV_per_atom": 0, "magnetic_order": "none"}, "notes_on_the_results": {"notes": ["In the vibration at 599 cm⁻¹, with the largest move of an atom taken as 0.1 Å, the first-order changes of length include +0.02 to +0.10 Å for Ti–F (1.87 to 1.88 Å long) and −0.07 to 0.00 Å for Na–F (2.21 to 2.38 Å long, and changing most at 2.29).", "For the three strongest lines, the sites with at least 15% of the kinetic energy are: F3 (50%) and F2 (47%) in the A1 line at 599 cm⁻¹; F1 (96%) in the A1 line at 611 cm⁻¹; F2 (47%) and F3 (38%) in the A1 line at 316 cm⁻¹. An element's sites are numbered in the structure's order.", "Polar modes are given at their transverse frequencies, with only the Raman area that is scattered within about 15 cm⁻¹ of those. Their longitudinal and oblique waves scatter at other frequencies, up to 679 cm⁻¹, and are left out of the lines, the total and the shares."]}, "run_times": {"this_property": ["r²SCAN DFPT Γ-point phonons, permittivity and Born charges with their ground state (27 atoms, 36 k-points, further k-points of its own for the field's response): 71 s on 16 vCPUs (AMD EPYC).", "r²SCAN DFPT Raman tensors and χ⁽²⁾ with their ground state (27 atoms, 12 k-points, 16-point k-mesh for the density and further k-points of its own for the field's response): 44 s on 16 vCPUs (AMD EPYC).", "Together these used 31 vCPU-minutes."]}}